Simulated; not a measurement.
{"formula": "FeSiO3", "space_group": "Pbca", "property": "the elastic constants, and the bulk, shear and Young's moduli, in HSE06", "method": {"name": "small strains in HSE06, starting from the crystal as relaxed in HSE06", "program": "dft", "run_in": "HSE06", "as_run": ["The DFT code strained the relaxed crystal in HSE06. Its stresses aren't corrected for its coarse k-mesh, since we make no such correction for a magnetic insulator."], "by_quantity": ["bulk modulus: HSE06, Hill's mean"], "in_general": "The crystal is relaxed in HSE06, with D3 dispersion if its ground state is in HSE06+D3 or has layers, chains or molecules, and strained slightly along each independent direction, in its magnetic order. Each cell's atoms are relaxed on a coarse k-mesh, and r²SCAN's change of stress on a fine one corrects for that, except in magnetic, correlated or nearly gapless insulators. The moduli are Hill's means at 0 K. The DFT code relaxes the crystal and each strained cell's atoms, and gives the stresses. Our own scripts combine them and fit the constants."}, "notes": ["The DFT code strained the relaxed crystal in HSE06. Its stresses aren't corrected for its coarse k-mesh, since we make no such correction for a magnetic insulator."], "values": {"bulk_modulus_in_HSE06_in_GPa": 75, "shear_modulus_in_HSE06_in_GPa": 51, "Young's_modulus_in_HSE06_in_GPa": 124}, "structure": {"cell": {"a": 5.296, "b": 18.443, "c": 9.152}, "sites": [["Fe", "8c", 0.1134, 0.1248, 0.1528], ["Fe", "8c", 0.1139, 0.1238, 0.506], ["Si", "8c", 0.0643, 0.7255, 0.6625], ["Si", "8c", 0.2239, 0.0253, 0.8334], ["O", "8c", 0.0551, 0.687, 0.1604], ["O", "8c", 0.0731, 0.6852, 0.5065], ["O", "8c", 0.0639, 0.5508, 0.7113], ["O", "8c", 0.1708, 0.1968, 0.7372], ["O", "8c", 0.1977, 0.5659, 0.9819], ["O", "8c", 0.2265, 0.5629, 0.3341]], "relaxed_in": "HSE06", "starting_structure": "a measured one from the Crystallography Open Database"}, "notes_on_the_results": {"notes": ["Elastic constants in GPa (atoms relaxed under strains of about 1%, x along a and y in the plane of a and b): C₁₁ = 131, C₁₂ = 44.7, C₁₃ = 24.9, C₂₂ = 169, C₂₃ = 69.8, C₃₃ = 121, C₄₄ = 46.5, C₅₅ = 62.0, C₆₆ = 56.2.", "A polycrystal, by Hill's mean: bulk modulus 75.3 GPa, shear modulus 50.5 GPa, Young's modulus 124 GPa, Poisson's ratio 0.23."]}, "run_times": {"this_calculation": ["HSE06 relaxation in a fixed cell for the elastic constants, 7 runs (80 atoms, 4 k-points, spin-polarised): from 3.0 min (5 steps) to 9.3 min (6 steps) on 32 vCPUs, summing to 40 min."]}}